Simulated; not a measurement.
{"formula": "La3RuC4", "space_group": "C2/m", "property": "electric field gradients and quadrupole couplings", "method": {"name": "r²SCAN", "program": "dft", "known_error": "In our tests on 74 crystals, 83 quadrupole couplings of various elements lay typically 10% from the measured ones, and within 25% four times in five, though small ones can be far off."}, "notes": ["The gradients are for atoms at rest. Vzz is the tensor's principal value of largest size. A coupling is the size of eQVzz/h, for the isotope's tabulated quadrupole moment Q (Stone, IAEA, INDC(NDS)-0833, 2021). A site's number counts its element's sites in the structure's order."], "caution": "Some of these results are doubtful; see the notes after them.", "structure": {"cell": {"a": 17.277, "b": 3.853, "c": 4.298, "beta": 96.73}, "sites": [["La", "2a", 0, 0, 0], ["La", "4i", 0.1758, 0, 0.7207], ["Ru", "2d", 0, 0.5, 0.5], ["C", "4i", 0.3263, 0, 0.7655], ["C", "4i", 0.3966, 0, 0.6729]], "relaxed_in": "r²SCAN", "starting_structure": "a calculated one from the Open Quantum Materials Database"}, "values": {"sites": {"La1": {"Vzz_1e21_V_per_m2": 31.4, "asymmetry": 0.18, "Vzz_axis": "at 70° to its shortest bond (to C)", "isotope": "139La", "quadrupole_coupling_size_MHz": 157, "highest_NQR_line_MHz": 33.4}, "La2": {"Vzz_1e21_V_per_m2": 8.31, "asymmetry": 0.9, "Vzz_axis": "at 44° to its shortest bond (to C)", "isotope": "139La", "quadrupole_coupling_size_MHz": 41.4, "highest_NQR_line_MHz": 8.1}, "Ru": {"Vzz_1e21_V_per_m2": -22.2, "asymmetry": 0.04, "isotope": "101Ru", "quadrupole_coupling_size_MHz": 246, "highest_NQR_line_MHz": 73.9}, "C1": {"Vzz_1e21_V_per_m2": -4.13, "asymmetry": 0.09}, "C2": {"Vzz_1e21_V_per_m2": -4.64, "asymmetry": 0.0}}}, "ground_state": {"method": "r²SCAN", "program": "dft", "energy_above_hull_meV_per_atom": 34, "magnetic_order": "none"}, "notes_on_the_results": {"notes": ["At Ru, C1 and C2, a coarser mesh of k-points may change the gradient by up to a quarter, or by 0.04 × 10²¹ V/m² where it is small.", "Where the asymmetry is near 1, Vzz's sign and axis say little."]}, "run_times": {"this_property": ["r²SCAN single point with electric field gradients, 2 runs (8 atoms): 13 s (1,296 k-points) and 22 s (2,940 k-points) on 16 vCPUs (AMD EPYC)."]}}